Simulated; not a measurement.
{"formula": "KCeCu2F8", "space_group": "I422", "property": "magnetic ground state among collinear orders", "method": {"name": "r²SCAN+U (U = 1 eV on Ce)", "program": "dft", "known_error": "On oxides and halides of Ce and uranium we have tested it on only two measured magnets, which are too few to give its error."}, "notes": ["The moments are spins alone, and a site's is that within a sphere whose radius is about 0.4 of its atom's shortest bond."], "caution": "Some of these results are doubtful; see the notes after them.", "values": {"magnetic_order": "ferrimagnetic", "kind_of_order_is_decided_in_this_method": false, "net_moment_μB_per_formula_unit": 1.0, "magnetisation_T": 0.067, "site_moments_μB": {"Ce": -0.81, "Cu": 0.72, "F": 0.05}, "list_of_orders": [{"order": "the ground state's order (spins opposed in none of the Cu–Cu pairs at 4.06 Å, none at 5.27 Å and all of the Ce–Cu pairs at 3.90 Å)", "energy_meV_per_magnetic_atom": 0}, {"order": "spins opposed in half of the Cu–Cu pairs at 4.06 Å, none at 5.27 Å and half of the Ce–Cu pairs at 3.90 Å", "energy_meV_per_magnetic_atom": 2.5}, {"order": "spins opposed in half of the Cu–Cu pairs at 4.06 Å, half at 5.27 Å and 3/4 of the Ce–Cu pairs at 3.90 Å", "energy_meV_per_magnetic_atom": 5.0}, {"order": "spins opposed in all of the Cu–Cu pairs at 4.06 Å, none at 5.27 Å and half of the Ce–Cu pairs at 3.90 Å", "energy_meV_per_magnetic_atom": 6.0}]}, "structure": {"cell": {"a": 5.736, "c": 10.542}, "sites": [["K", "2a", 0, 0, 0], ["Ce", "2b", 0, 0, 0.5], ["Cu", "4d", 0, 0.5, 0.25], ["F", "16k", 0.1477, 0.3121, 0.6254]], "relaxed_in": "r²SCAN+U (U = 1 eV on Ce)", "starting_structure": "a calculated one, made by putting other elements into a structure from the Materials Project or the Crystallography Open Database and relaxing it with the learned potential PET-OMat"}, "ground_state": {"method": "r²SCAN+U", "program": "dft", "energy_above_hull_meV_per_atom": 24}, "notes_on_the_results": {"notes": ["By their coarse meshes of k-points, the list's energies can be several meV off.", "The magnetic order is undecided, since the lowest states are too close to rank with confidence. One of them has opposed spins and no net moment, and the values are for another. Spins are opposed in all of the Ce–Cu pairs at 3.90 Å and in none of the Cu–Cu pairs at 4.06 Å.", "This is the lowest state found from ten collinear starts. The list's distances and energies, per Ce or Cu atom, are from rougher runs with fewer k-points, on the structure relaxed from parallel spins. Some spins of a parallel start turned over by themselves, so there is no relaxed parallel state to compare with. The list leaves out further states, from +6.6 up.", "An order of the f orbitals shifts atoms by up to 0.02 Å, which is averaged out in the structure that is given.", "The electrons with a U may settle in several states, and this is the lowest that a search found in this cell. The orbitals with a U have less symmetry than the starting structure, and the atoms were free to follow. The moment on Ce is the spin alone, without the orbital moment, which opposes the spin and is usually larger. A run that starts from free atoms' orbitals, with high parallel spins, ends instead in another metallic state. That lies 3 meV per atom above the lowest state that a search of the orbitals finds, with both on a starting guess that a learned potential had relaxed and DFT hadn't.", "The crystal has moments on Cu, which has no U, and in our tests on such compounds so narrow a gap in r²SCAN+U was typically a seventh of HSE06's."]}}